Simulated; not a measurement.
{"formula": "C13H7CdNO5", "space_group": "P-1", "property": "effective masses", "method": {"name": "r²SCAN+rVV10 without spin–orbit coupling or phonons, as the bare bands' conductivity masses, averaged over each edge's carriers at 300 K", "program": "The DFT code and BoltzTraP2 26.3.1"}, "notes": ["A carrier's mass is the harmonic mean over directions.", "The distance to the next band is the least at one k-point, among the states within 0.1 eV of the edge.", "Coordinates of k are in the reciprocal axes of the conventional cell.", "The remaining notes are on the crystal's structure and ground state.", "The gap in r²SCAN+rVV10 is typically 20 to 30% too narrow, by our tests."], "caution": "Some of these results are doubtful; see the notes after them.", "values": {"electron_mass_mₑ": 5.4, "electron_masses_by_direction_mₑ": {"at 5° from the normal to the ac plane": 2.7, "at 17° from [10−1]": 9.5, "at 7° from [101]": 12}, "electron_mass_within_layers_mₑ": 6.0, "electron_density_of_states_mass_mₑ": 5.3, "effective_density_of_conduction_states_at_300_K_per_cm3": 3.1e+20, "conduction_bottom_at": "zone-boundary point k = (0, 0.5, 0)", "distance_to_the_next_conduction_band_eV": 0.02, "hole_mass_mₑ": 11, "hole_masses_by_direction_mₑ": {"at 5° from [1−11]": 5.1, "at 19° from [111]": 22, "at 11° from [10−1]": 42}, "hole_mass_within_layers_mₑ": 8.9, "hole_density_of_states_mass_mₑ": 16, "effective_density_of_valence_states_at_300_K_per_cm3": 1.5e+21, "valence_top_at": "near k = (0.1, 0.18, 0.04)", "distance_to_the_next_valence_band_eV": 0.0}, "structure": {"cell": {"a": 7.448, "b": 8.368, "c": 8.94, "alpha": 83.48, "beta": 77.83, "gamma": 82.14}, "sites": [["N", "2i", 0.0247, 0.2159, 0.0774], ["H", "2i", 0.0669, 0.4349, 0.7364], ["H", "2i", 0.1073, 0.0203, 0.7188], ["H", "2i", 0.2102, 0.7826, 0.7469], ["H", "2i", 0.2465, 0.2426, 0.8932], ["H", "2i", 0.3915, 0.1938, 0.0765], ["H", "2i", 0.4095, 0.6007, 0.8966], ["H", "2i", 0.4381, 0.0068, 0.7678], ["Cd", "2i", 0.313, 0.4273, 0.4152], ["C", "2i", 0.0003, 0.6159, 0.1525], ["C", "2i", 0.0303, 0.7494, 0.4619], ["C", "2i", 0.0393, 0.9862, 0.2683], ["C", "2i", 0.1012, 0.2795, 0.9344], ["C", "2i", 0.1297, 0.1005, 0.1661], ["C", "2i", 0.1357, 0.8728, 0.3575], ["C", "2i", 0.1577, 0.7387, 0.8642], ["C", "2i", 0.1925, 0.5709, 0.0978], ["C", "2i", 0.2663, 0.6375, 0.9472], ["C", "2i", 0.3195, 0.1021, 0.1516], ["C", "2i", 0.3259, 0.8732, 0.3433], ["C", "2i", 0.4156, 0.9884, 0.2399], ["C", "2i", 0.4392, 0.7549, 0.4352], ["O", "2i", 0.1192, 0.6314, 0.5266], ["O", "2i", 0.1428, 0.2289, 0.5219], ["O", "2i", 0.2947, 0.4726, 0.173], ["O", "2i", 0.4501, 0.7842, 0.5668], ["O", "2i", 0.4709, 0.3683, 0.6297]], "relaxed_in": "r²SCAN+rVV10", "starting_structure": "a measured one from the Crystallography Open Database"}, "ground_state": {"method": "r²SCAN+rVV10", "program": "dft", "energy_above_hull_meV_per_atom": 214, "magnetic_order": "none"}, "notes_on_the_results": {"notes": ["HSE06 puts the valence top at Γ, so the holes' masses may differ from these.", "The remaining notes are on the crystal's structure and ground state.", "Its volume ends 6% smaller than in the measured structure from which it began. The calculation leaves out thermal and zero-point expansion."], "on_the_method": {"known_error": "We have no test on bands as narrow as its electrons' and holes', whose masses depend strongly on the functional, and whose real carriers often hop as small polarons."}}, "run_times": {"this_property": ["r²SCAN+rVV10 single point with band energies, 6 runs (54 atoms, 3×3×3 k-mesh): from 10 s (bands at 1 k-point) to 65 s (bands at 305 k-points) on 16 vCPUs (AMD EPYC), summing to 4.1 min.", "BoltzTraP2, band interpolation and Boltzmann transport (54 atoms, 7 bands, 480 irreducible k-points): 6 s on 4 vCPUs (AMD EPYC).", "Together these used 66 vCPU-minutes."]}}